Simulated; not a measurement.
{"formula": "MnV2SbO8", "space_group": "Cmmm", "property": "electric field gradients and quadrupole couplings", "method": {"name": "r²SCAN+U (U = 1.7 eV on Mn and 1 eV on V)", "program": "dft", "known_error": "In our tests on 74 crystals, none a known magnet or with a U, 83 quadrupole couplings lay typically 10% from the measured ones, but small ones can be far off, and in four salts with nearly degenerate d orbitals Fe's Mössbauer splittings were mostly 1.6 to 3 times too large."}, "notes": ["The gradients are for atoms at rest. Vzz is the tensor's principal value of largest size. A coupling is the size of eQVzz/h, for the isotope's tabulated quadrupole moment Q (Stone, IAEA, INDC(NDS)-0833, 2021). A site's number counts its element's sites in the structure's order.", "Spin–orbit coupling is left out, which can move the gradients at and beside Sb. In our tests it moved some heavy elements' by next to nothing, and Bi's in Bi₂Se₃ by over half.", "The gradients are those of the magnetic state, whose order, uneven filling of the orbitals or slight distortion can give a site a gradient or an asymmetry that the structure's symmetry forbids. Where it makes a site's atoms differ, the largest is given. An NQR line leaves out the hyperfine field of that order, which would split it.", "The remaining notes are on the crystal's structure and ground state.", "In our tests on oxides, the gap in r²SCAN with a U missed measured ones by 0.5 eV on average, and was about as often too wide as too narrow.", "r²SCAN+U can choose the wrong magnetic order, or give one to a crystal that really has none."], "caution": "Some of these results are doubtful; see the notes after them.", "values": {"sites": {"Mn": {"Vzz_1e21_V_per_m2": 4.83, "asymmetry": 0.07, "isotope": "55Mn", "quadrupole_coupling_size_MHz": 38.6, "highest_NQR_line_MHz": 11.6}, "V": {"Vzz_1e21_V_per_m2": 4.82, "asymmetry": 0.83, "isotope": "51V", "quadrupole_coupling_size_MHz": 6.06, "highest_NQR_line_MHz": 1.2}, "Sb": {"Vzz_1e21_V_per_m2": -7.9, "asymmetry": 0.43, "Vzz_axis": "along a (towards a neighbouring O)", "isotope": "121Sb", "quadrupole_coupling_size_MHz": 104, "highest_NQR_line_MHz": 30.1}, "O1": {"Vzz_1e21_V_per_m2": 4.89, "asymmetry": 0.72, "isotope": "17O", "quadrupole_coupling_size_MHz": 3.03, "highest_NQR_line_MHz": 0.839}, "O2": {"Vzz_1e21_V_per_m2": 7.83, "asymmetry": 0.96, "isotope": "17O", "quadrupole_coupling_size_MHz": 4.85, "highest_NQR_line_MHz": 1.29}, "O3": {"Vzz_1e21_V_per_m2": -7.69, "asymmetry": 0.71, "isotope": "17O", "quadrupole_coupling_size_MHz": 4.76, "highest_NQR_line_MHz": 1.32}}}, "structure": {"cell": {"a": 6.335, "b": 6.369, "c": 6.142}, "sites": [["Mn", "2a", 0, 0, 0], ["V", "4l", 0, 0.5, 0.2427], ["Sb", "2d", 0, 0, 0.5], ["O", "4g", 0.3055, 0, 0], ["O", "4h", 0.3073, 0, 0.5], ["O", "8n", 0, 0.205, 0.2558]], "relaxed_in": "r²SCAN+U (U = 1.7 eV on Mn and 1 eV on V)", "starting_structure": "a calculated one from the Alexandria database"}, "ground_state": {"method": "r²SCAN+U", "program": "dft", "energy_above_hull_meV_per_atom": 22, "magnetic_order": "ferromagnetic"}, "notes_on_the_results": {"notes": ["By Löwdin's projections, Sb's p orbital along the axis of Vzz holds 0.59 electrons, and the two across it 0.58 each on average. These counts move charge from anions to cations, so they compare only between sites with like neighbours, and to about 0.03 electron. In our tests an imbalance of under 0.2 electron followed the gradient poorly.", "Where the asymmetry is near 1, Vzz's sign and axis say little.", "The remaining notes are on the crystal's structure and ground state.", "The gap depends on the magnetic order: on the k-points of the final runs in r²SCAN+U, an order with opposed spins at +6.7 meV per Mn or V atom has a gap about 0.5 eV wider than the given order's.", "The electrons with a U may settle in several states, and this is the lowest that a search found in this cell."]}, "run_times": {"this_property": ["r²SCAN+U single point with electric field gradients (12 atoms, 288 k-points, spin-polarised): 44 s on 4 vCPUs (AMD EPYC).", "r²SCAN+U single point (12 atoms, 288 k-points, spin-polarised): 54 s on 4 vCPUs (AMD EPYC).", "Together these used 6.5 vCPU-minutes."]}}